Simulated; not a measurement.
{"formula": "Cu3Cr4O12", "space_group": "Im-3", "property": "altermagnetism and spin splitting", "method": {"name": "r²SCAN+U (U = 3 eV on Cu and 1 eV on Cr)", "program": "dft", "known_error": "Its classing of a given order agreed with a second analysis for all 137 antiferromagnets in our tests, so it is as sure as the calculated order and structure."}, "notes": ["The remaining notes are on the crystal's structure and ground state.", "r²SCAN+U can choose the wrong magnetic order, or give one to a crystal that really has none."], "caution": "The crystal's structure or ground state is in some doubt; see the notes after the results.", "values": {"is_altermagnet": false, "largest_spin_moment_within_a_sphere_μB": 1.86}, "structure": {"cell": {"a": 7.149}, "sites": [["Cu", "6b", 0, 0.5, 0.5], ["Cr", "8c", 0.25, 0.25, 0.25], ["O", "24g", 0, 0.1793, 0.3135]], "relaxed_in": "r²SCAN+U (U = 3 eV on Cu and 1 eV on Cr)", "starting_structure": "a calculated one from the Alexandria database"}, "ground_state": {"method": "r²SCAN+U", "program": "dft", "energy_above_hull_meV_per_atom": 94, "magnetic_order": "antiferromagnetic"}, "notes_on_the_results": {"notes": ["In the calculated order, spins are opposed in 1/3 of the Cr–Cr pairs at 3.57 Å and in 2/3 at 5.05 Å. The real crystal's pattern can be another.", "It isn't an altermagnet, since a translation takes one spin's atoms to the other's, which makes the two spins' bands the same at every k-point. None of the orders that were searched is one.", "The remaining notes are on the crystal's structure and ground state.", "In its magnetic order, a distortion strains the crystal by up to 0.9% and shifts atoms by up to 0.02 Å, which is averaged out in the structure that is given.", "The crystal comes out as a metal with its U, which suits insulators: a U favours moments, and an order of charges or orbitals that would open a gap can be missed."]}}